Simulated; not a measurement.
{"formula": "Ru2ZrSi", "space_group": "Cmcm", "property": "plasma frequency and Fermi velocity", "method": {"name": "r²SCAN", "program": "The DFT code and BoltzTraP2 26.3.1", "known_error": "In our tests on 28 metals, its plasma frequencies missed the measured ones by 13% in the median and were mostly too high, most of all in the magnets Fe and FeSn, at 1.7 and 2.6 times the measured."}, "notes": ["BoltzTraP2 interpolated the bands from 770 irreducible k-points. The sums over the Fermi surface are at 300 K, without spin–orbit coupling. The plasma frequency is Drude's, unscreened. All electrons are taken to have one mean free path λ, which isn't calculated. Correlations that make electrons heavier are left out."], "structure": {"cell": {"a": 3.181, "b": 10.338, "c": 7.353}, "sites": [["Ru", "8f", 0, 0.1386, 0.0411], ["Zr", "4c", 0, 0.4575, 0.25], ["Si", "4c", 0, 0.735, 0.25]], "relaxed_in": "r²SCAN", "starting_structure": "a calculated one from the Alexandria database"}, "values": {"plasma_frequency_eV": 3.02, "rms_fermi_velocity_1e5_m_per_s": 3.1, "resistivity_times_mean_free_path_1e-16_ohm_m2": 17.9, "lowest_plasma_frequency_eV": 2.91, "highest_plasma_frequency_eV": 3.08, "resistivity_times_mean_free_path_along_best_axis_1e-16_ohm_m2": 17.4, "resistivity_times_mean_free_path_along_worst_axis_1e-16_ohm_m2": 18.7}, "ground_state": {"method": "r²SCAN", "program": "dft", "energy_above_hull_meV_per_atom": 63, "magnetic_order": "none"}, "notes_on_the_results": {"notes": ["The plasma frequency is 3.08 eV along c, 3.05 along a and 2.91 along b, with a root mean square of 3.02. On their own k-mesh, these sums have 0.55 states per eV and atom at the Fermi level.", "The resistivity times λ is 17.4 × 10⁻¹⁶ Ω m² along a, 17.7 along c and 18.7 along b, with a harmonic mean of 17.9.", "The remaining notes are on the crystal's structure and ground state.", "The crystal lies 63 meV per atom above another structure of this formula, one from the Materials Project in space group Fm-3m."]}, "run_times": {"this_property": ["r²SCAN single point with band energies (8 atoms, 384 k-points, bands at 120 k-points): 41 s on 4 vCPUs (Intel Xeon).", "r²SCAN single point with band energies, 4 runs (8 atoms, 384 k-points): from 5 s (bands at 306 k-points) to 19 s (bands at 770 k-points) on 16 vCPUs, summing to 43 s.", "BoltzTraP2, band interpolation and Boltzmann transport, 3 runs (8 atoms, 4 bands): from 3 s (120 irreducible k-points) to 4 s (770 irreducible k-points) on 4 vCPUs (Intel Xeon), summing to 11 s.", "Together these used 15 vCPU-minutes."]}}